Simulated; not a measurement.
{"formula": "Th2S5", "space_group": "Pbcn", "property": "self-trapping of a carrier as a small polaron", "of": {"carrier": "hole"}, "method": {"name": "r²SCAN supercell at one k-point, searched from several distortions in PBEsol, with the carrier's self-interaction avoided by taking its energy from an orbital of the distorted, neutral cell and its forces from a run with a twentieth of it, and corrected for the cell's size", "program": "VASP 6.6.1, with our DFT code for the permittivities, and pydefect 0.10.1 for the correction", "known_error": "In 34 cases in oxides and halides, of which only three were free holes, it agreed with measurement on whether a carrier traps itself."}, "notes": ["The values leave out spin–orbit coupling.", "The remaining notes are on the crystal's structure and ground state.", "The gap in r²SCAN is typically 20 to 30% too narrow, by our tests."], "values": {"trapping_energy_eV": 0.0}, "structure": {"cell": {"a": 7.646, "b": 10.226, "c": 7.686}, "sites": [["Th", "8d", 0.2325, 0.1461, 0.0203], ["S", "4c", 0, 0.7517, 0.25], ["S", "8d", 0.0978, 0.3986, 0.1506], ["S", "8d", 0.1381, 0.1082, 0.389]], "relaxed_in": "r²SCAN", "starting_structure": "a calculated one from the Materials Project"}, "ground_state": {"method": "r²SCAN", "program": "our DFT code", "energy_above_hull_meV_per_atom": 0, "magnetic_order": "none"}, "notes_on_the_results": {"notes": ["The supercell has 56 atoms, and its images lie 10.8 Å apart. In that cell, at one mean-value k-point, away from Γ, VASP relaxed six starting distortions with PBEsol, and then with r²SCAN the lowest that stayed localised and the likeliest that didn't. In r²SCAN, at that k-point, the undistorted cell's highest filled orbital is 83% on S and 17% on Th, counting only what lies within spheres about the atoms. The hole's level is the energy of the highest filled orbital of the distorted, neutral cell.", "A localised hole is only metastable, and costs 0.05 eV more than a free one at the valence-band top. So the trapping energy is given as 0, though that cost is within this method's error. Its level lies 0.58 eV above that edge, and the distortion costs 0.63 eV.", "The carrier is shared by two S, which close from 2.97 to 2.62 Å and hold 28% of its orbital each.", "These energies already include pydefect's correction for the cell's small size, mostly for the ions' polarisation beyond it. It lowers the hole's energy by 0.13 eV and deepens its level by 0.25 eV, but those parts depend on the supercell, and only the totals belong to the crystal. The correction uses a high-frequency permittivity of 8.0 to 11.2 by axis, and a static permittivity of 18 to 33 by axis.", "A starting distortion around a single atom was calculated for S, and for no other element. A lower state may have been missed, since the starting structures covered not the site of Th."]}, "run_times": {"this_property": ["Our DFT code, r²SCAN single point (28 atoms, 3×3×3 k-mesh): 25 s on 4 vCPUs (Intel Xeon).", "Our DFT code, r²SCAN DFPT Γ-point phonons, permittivity and Born charges with their ground state (28 atoms, 36 k-points, 100-point k-mesh for the density and further k-points of its own for the field's response): 7.6 min on 16 vCPUs (Intel Xeon).", "pydefect, finite-size charge corrections, 8 runs: 2 to 5 s each on 4 vCPUs, summing to 30 s."]}}